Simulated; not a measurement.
{"formula": "(NH4)2ReF6", "space_group": "P-3m1", "property": "electric field gradients and quadrupole couplings", "method": {"name": "r²SCAN+rVV10", "program": "dft", "known_error": "In our tests on 74 crystals, none a known magnet or with a U, 83 quadrupole couplings lay typically 10% from the measured ones, but small ones can be far off, and in four salts with nearly degenerate d orbitals Fe's Mössbauer splittings were mostly 1.6 to 3 times too large."}, "notes": ["The gradients are for atoms at rest. Vzz is the tensor's principal value of largest size. A coupling is the size of eQVzz/h, for the isotope's tabulated quadrupole moment Q (Stone, IAEA, INDC(NDS)-0833, 2021). A site's number counts its element's sites in the structure's order. The gradients are calculated with harder PAW data than usual, which can change the gradients at elements other than Re by about a tenth.", "Spin–orbit coupling is left out, which can move the gradients at and beside Re. In our tests it moved some heavy elements' by next to nothing, and Bi's in Bi₂Se₃ by over half.", "The gradients are those of the magnetic state, whose order, uneven filling of the orbitals or slight distortion can give a site a gradient or an asymmetry that the structure's symmetry forbids. Where it makes a site's atoms differ, the largest is given. An NQR line leaves out the hyperfine field of that order, which would split it.", "Our tests had no ²H, and no ¹⁴N in a molecule. Where water or a CH₃, NH₃ or NH₄ group turns, a measured coupling is an average, and can be far smaller.", "The remaining notes are on the crystal's structure and ground state.", "Without a U, the gap in r²SCAN+rVV10 of a compound with moments on an open d shell can be several times too narrow.", "With spin–orbit coupling a gap in r²SCAN+rVV10 is usually too narrow, so it needn't be nearer the real one than the gap without.", "The magnetic orders were compared without spin–orbit coupling, which is strong on Re, and can change which is lowest.", "r²SCAN+rVV10 can choose the wrong magnetic order, or give one to a crystal that really has none."], "values": {"sites": {"N": {"Vzz_1e21_V_per_m2": 0.28, "asymmetry": 0.0, "isotope": "14N", "quadrupole_coupling_size_MHz": 0.141, "highest_NQR_line_MHz": 0.105}, "H1": {"Vzz_1e21_V_per_m2": 3.08, "asymmetry": 0.0, "isotope": "2H", "quadrupole_coupling_size_MHz": 0.213, "highest_NQR_line_MHz": 0.16}, "H2": {"Vzz_1e21_V_per_m2": 3.05, "asymmetry": 0.0, "isotope": "2H", "quadrupole_coupling_size_MHz": 0.21, "highest_NQR_line_MHz": 0.158}, "Re": {"Vzz_1e21_V_per_m2": 4.1, "asymmetry": 0.0, "Vzz_axis": "along c", "isotope": "187Re", "quadrupole_coupling_size_MHz": 192, "highest_NQR_line_MHz": 57.7}, "F": {"Vzz_1e21_V_per_m2": 10.5, "asymmetry": 0.02}}}, "structure": {"cell": {"a": 5.946, "c": 4.62}, "sites": [["N", "2d", "1/3", "2/3", 0.2961], ["H", "2d", "1/3", "2/3", 0.0746], ["H", "6i", 0.2403, 0.7597, 0.374], ["Re", "1a", 0, 0, 0], ["F", "6i", 0.1586, 0.8414, 0.7654]], "relaxed_in": "r²SCAN+rVV10", "starting_structure": "a calculated one from the Open Quantum Materials Database"}, "ground_state": {"method": "r²SCAN+rVV10", "program": "dft", "energy_above_hull_meV_per_atom": 0, "magnetic_order": "antiferromagnetic"}, "notes_on_the_results": {"notes": ["By Löwdin's projections, Re's d orbitals hold 4.70 electrons, and dxy + dx²−y² − (dxz + dyz)/2 − dz² is −0.04, with z along the axis of Vzz. These counts move charge from anions to cations, so they compare only between sites with like neighbours, and to about 0.03 electron. A positive imbalance makes Vzz more positive, but uneven p orbitals, which aren't counted, often outweigh it."]}, "run_times": {"this_property": ["r²SCAN+rVV10 single point with electric field gradients (34 atoms, 192 k-points, spin-polarised, 800 eV cutoff): 58 s on 16 vCPUs (Intel Xeon).", "r²SCAN+rVV10 single point (34 atoms, 192 k-points, spin-polarised): 31 s on 16 vCPUs (Intel Xeon).", "Together these used 24 vCPU-minutes."]}}